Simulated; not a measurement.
{"formula": "Bi2Te3", "space_group": "R-3m", "property": "relaxed structure and ground state", "method": {"name": "r²SCAN", "program": "dft", "spin_orbit_shift_from": {"band gap": "r²SCAN+SOC", "formation energy": "r²SCAN+SOC"}, "in_general": "The crystal is relaxed with density functional theory in a plane-wave PAW code, using r²SCAN, a meta-GGA functional, with spin. DFT starts from a learned potential's guess (PET-MAD or PET-OMat) where that lies near the starting structure, and from the starting structure too where the guess goes far. A few collinear magnetic orders are tried wherever a moment survives, and the relaxation keeps the starting symmetry unless such an order lowers it. All this is at 0 K, for perfectly ordered crystals, without zero-point energy, spin–orbit coupling, a Hubbard U or long-range dispersion forces."}, "structure": {"cell": {"a": 4.417, "c": 32.441}, "sites": [["Bi", "6c", 0, 0, 0.3966], ["Te", "3a", 0, 0, 0], ["Te", "6c", 0, 0, 0.2175]], "relaxed_in": "r²SCAN", "starting_structure": "a measured one from the Crystallography Open Database", "before_relaxation": {"space_group": "R-3m", "cell": {"a": 4.395, "c": 30.44}, "sites": [["Bi", "6c", 0, 0, 0.4005], ["Te", "3a", 0, 0, 0], ["Te", "6c", 0, 0, 0.2097]]}}, "values": {"volume_Å3_per_atom": 36.55, "density_g_per_cm3": 7.28, "formation_energy_eV_per_atom": -0.271, "cohesive_energy_eV_per_atom": 2.55, "band_gap_eV": 0.9, "least_direct_gap_eV": 0.9, "formation_energy_with_spin_orbit_eV_per_atom": -0.188, "band_gap_with_spin_orbit_eV": 0.0, "magnetic_order": "none"}, "measured": ["Measured at an unlisted temperature: a = 4.395 Å and c = 30.440 Å (Feutelais et al., Materials Research Bulletin, 1993; COD 9012064). The relaxed volume is 7.6% larger. In the measured cell, the relaxed fractional coordinates put every atom within 0.24 Å of its measured place."], "notes_on_the_results": {"notes": ["Relaxed Bi₂Te₃: space group R-3m, 5 atoms in the primitive cell, 36.55 Å³ per atom, 7.28 g/cm³", "Neighbours: Bi has 6 Te (3 at 3.07 and 3 at 3.27 Å) [BiTe₆ octahedron, angles 85 to 92°]. Te1 has 6 Bi at 3.27 Å. Te2 has 3 Bi at 3.07 Å.", "The strongest bonds, judged by their lengths, form layers, and the shortest contact between those is Te–Te at 4.17 Å.", "DFT ends in this structure both from the starting structure and from a learned potential's guess.", "Formation energy: −0.271 eV per atom, from rhombohedral Bi (space group R-3m) and trigonal Te (space group P3_121).", "Magnetism: no moments survive from a start with parallel spins.", "Band gap (r²SCAN): 0.90 eV, direct, at Γ.", "Band gap in r²SCAN, with spin–orbit coupling: none, or at most 0.04 eV. Without it the gap is 0.90 eV.", "In r²SCAN the coupling raises the formation energy by 0.083 eV per atom, to −0.188."]}, "run_times": {"this_calculation": ["r²SCAN single point, 3 runs (5 atoms): from 3 s (100 k-points) to 12 s (50 k-points, spin-polarised) on 4 vCPUs (Intel Xeon), summing to 24 s.", "r²SCAN relaxation, 4 runs (5 atoms): from 12 s (50 k-points, 6 steps) to 49 s (121 k-points, 11 steps) on 4 vCPUs (Intel Xeon), summing to 2.6 min.", "r²SCAN single point with band energies, 3 runs (5 atoms, 121 k-points): from 7 s (bands at 30 k-points) to 16 s (bands at 94 k-points) on 4 vCPUs (Intel Xeon), summing to 30 s.", "r²SCAN+SOC single point with band energies (5 atoms, 100 k-points, bands at 9 k-points): 25 s on 4 vCPUs (Intel Xeon).", "Together these used 16 vCPU-minutes."]}}